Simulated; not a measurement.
{"formula": "VPdPt", "space_group": "Cmcm", "property": "orbital make-up of the electronic states", "method": {"name": "r²SCAN, with Löwdin's projections of the states", "program": "our DFT code", "known_error": "In our tests on 61 crystals, our DFT code and VASP agreed within 0.05 eV on a centre and 1 point on a share nine times in ten, but another choice of orbitals often changes a share by 10 to 60% of itself, and typically moves a centre by 0.1 eV, or by 0.3 for an early metal's d and 0.7 for a metal's p."}, "notes": ["Our DFT code projects the states on free atoms' orbitals, made orthogonal by Löwdin's method, and our own script averages over energy, so counts and shares are approximate.", "A shell's centre is the mean energy of the middle 80% of its filled states, over all its element's atoms, and its marks are the means around their 10% and 90% points. Its count includes its share of the bonds, so a formally empty shell has one too.", "Energies are from the Fermi level, and states are counted down to −12 eV, or −17 for V 3d. A shell may have gaps between its marks, so its centre is a mean and needn't be a level. Weight in a distant band can pull a mark far out, and the centre too.", "Densities of states are of both spins, and are converged to about 5%, except beside narrow peaks and in dips. Those at the Fermi level are averaged over about 0.1 eV, so beside a steep edge they take in its tail.", "The rest of the states lies in shells that aren't named, such as most elements' outer s, or in no orbital, as between the atoms. Most metals' empty p shells aren't projected on, so their neighbours' counts and shares take in part of that weight.", "These states are calculated without spin–orbit coupling, which would split Pt 5d.", "The remaining notes are on the crystal's structure and ground state.", "r²SCAN can give a metal moments that are too large, or that the real one lacks, and can choose the wrong order."], "caution": "The crystal's structure or ground state is in some doubt; see the notes after the results.", "structure": {"cell": {"a": 2.73, "b": 14.414, "c": 4.428}, "sites": [["V", "4c", 0, 0.0554, 0.25], ["Pd", "4c", 0, 0.7184, 0.25], ["Pt", "4c", 0, 0.3957, 0.25]], "relaxed_in": "r²SCAN", "starting_structure": "a calculated one from the Alexandria database"}, "values": {"filled_shells": {"V 3d": {"electrons_per_atom": 3.8, "centre_eV": -1.98, "lower_mark_eV": -5.1, "upper_mark_eV": -0.4}, "Pd 4d": {"electrons_per_atom": 9.3, "centre_eV": -3.01, "lower_mark_eV": -5.3, "upper_mark_eV": -1.0}, "Pt 5d": {"electrons_per_atom": 8.9, "centre_eV": -3.98, "lower_mark_eV": -5.7, "upper_mark_eV": -1.6}}, "states_at_the_fermi_level_per_eV_per_atom": 0.52, "mean_states_per_eV_per_atom_in_ranges_from_the_fermi_level": {"−1.5 to 0 eV": 1.08, "−0.3 to 0 eV": 0.74, "0 to 0.3 eV": 0.52, "0 to 1.5 eV": 0.79}, "shares_at_the_fermi_level_percent": {"V 3d": 43, "Pd 4d": 23, "Pt 5d": 16, "the rest": 18}, "states_at_the_fermi_level_per_eV_per_atom_of_its_element": {"V 3d": 0.67, "Pd 4d": 0.36, "Pt 5d": 0.25}}, "ground_state": {"method": "r²SCAN", "program": "our DFT code", "energy_above_hull_meV_per_atom": 17, "magnetic_order": "antiferromagnetic"}, "notes_on_the_results": {"notes": ["Within 1.5 eV of the Fermi level the density of states, per eV and atom and averaged over about 0.1 eV, is highest (1.35) at −0.90 eV. Within 1.5 eV of the Fermi level it is lowest (0.48) at +0.10 eV.", "The remaining notes are on the crystal's structure and ground state.", "The crystal lies 17 meV per atom above another structure of this formula, one from our own calculations in space group Cmcm too but with its atoms arranged differently.", "A non-collinear magnetic order, of which none was calculated, is likely to be lower."]}, "run_times": {"this_property": ["Our DFT code, r²SCAN single point with density of states (12 atoms, 320 k-points, 1,764-point k-mesh for the density of states, spin-polarised): 4.1 min on 16 vCPUs (AMD EPYC)."]}}